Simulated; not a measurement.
{"formula": "Y8BiAs3Te4", "space_group": "R-3m", "property": "Bader charges", "method": {"name": "r²SCAN+rVV10, with Bader's analysis of the density", "program": "our DFT code", "known_error": "In our tests on over 100 crystals, our DFT code's and VASP's mean charges of an element differed by 0.01 e in the median, and by about 0.3 e at most, in perchlorates, where our DFT code's match a calculation with all the electrons."}, "notes": ["Sites are numbered by element in the order of the structure's list, and are given only where an element's atoms differ by 0.05 e or more.", "A Bader charge is not an oxidation state: in a salt it's usually smaller, and in an alloy it also counts how the atoms share the space.", "Our own script averages the atoms' charges, and gives any maximum of the density on a bond between two like atoms of a non-metal or metalloid to those atoms.", "Electrons between the atoms, as in an electride, count as an atom's unless the density has a maximum there.", "The values leave out spin–orbit coupling."], "structure": {"cell": {"a": 8.492, "c": 21.184}, "sites": [["Y", "6c", 0, 0, 0.2611], ["Y", "18h", 0.1589, 0.8411, 0.5916], ["Bi", "3a", 0, 0, 0], ["As", "9e", 0.5, 0, 0], ["Te", "3b", 0, 0, 0.5], ["Te", "9d", 0.5, 0, 0.5]], "relaxed_in": "r²SCAN+rVV10", "starting_structure": "a calculated one from the Alexandria database"}, "values": {"mean_charges_e": {"Y": 1.72, "Bi": -1.77, "As": -2.03, "Te": -1.47}, "charges_of_unlike_sites_e": {"Te1": -1.53, "Te2": -1.44}, "mean_basin_volumes_Å3": {"Y": 16.6, "Bi": 40.9, "As": 34.7, "Te": 40.8}}, "ground_state": {"method": "r²SCAN+rVV10", "program": "our DFT code", "energy_above_hull_meV_per_atom": 27, "magnetic_order": "none"}, "run_times": {"this_property": ["Our DFT code, r²SCAN+rVV10 single point with Bader charges (16 atoms, 8×8×8 k-mesh): 31 s on 16 vCPUs (Intel Xeon)."]}}